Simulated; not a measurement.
{"formula": "HfTi6Sn", "space_group": "Amm2", "property": "Mössbauer parameters", "of": {"nucleus": "119Sn"}, "method": {"name": "r²SCAN", "program": "dft", "known_error": "In our tests its isomer shifts missed 27 measured ones by 0.12 mm/s on average, and its splittings were typically a quarter off, and too large for tin(II)."}, "notes": ["The parameters are for atoms at rest. Velocities are for the γ ray of 23.87 keV. The splitting has the sign of eQVzz, for the excited level's tabulated quadrupole moment Q of −132 mb (Stone, IAEA, INDC(NDS)-0833, 2021).", "The hyperfine field rests on the calculated magnetic order, leaves out its orbital and dipolar parts, and isn't given as a value. At Sb in Pd₂MnSb it was 15% too large (Phys. Rev. C 13, OSTI 7362589).", "The isomer shift is against CaSnO₃ or SnO₂, from the density at the nucleus by a straight line that is fitted to the measured shifts of 27 sites. How well it ranks similar crystals hasn't been tested.", "Spin–orbit coupling is left out, which can move the gradients at and beside Hf and Sn. In our tests it moved some heavy elements' by next to nothing, and Bi's in Bi₂Se₃ by over half.", "The gradients are those of the magnetic state, whose order, uneven filling of the orbitals or slight distortion can give a site a gradient or an asymmetry that the structure's symmetry forbids.", "The remaining notes are on the crystal's structure and ground state.", "r²SCAN can give a metal moments that are too large, or that the real one lacks, and can choose the wrong order."], "values": {"sites": {"Sn": {"isomer_shift_mm_per_s": 1.47, "quadrupole_splitting_mm_per_s": 0.45, "Vzz_1e21_V_per_m2": -5.03, "asymmetry": 0.72, "Vzz_axis": "along c", "contact_hyperfine_field_T": null}}}, "structure": {"cell": {"a": 4.566, "b": 6.846, "c": 9.455}, "sites": [["Hf", "2a", 0, 0, 0], ["Ti", "2a", 0, 0, 0.4939], ["Ti", "2b", 0.5, 0, 0.7839], ["Ti", "4d", 0, 0.2208, 0.7452], ["Ti", "4e", 0.5, 0.2357, 0.52], ["Sn", "2b", 0.5, 0, 0.2624]], "relaxed_in": "r²SCAN", "starting_structure": "a calculated one from the Alexandria database"}, "ground_state": {"method": "r²SCAN", "program": "dft", "energy_above_hull_meV_per_atom": 74, "magnetic_order": "ferromagnetic"}, "notes_on_the_results": {"notes": ["At Sn the calculation gives a contact hyperfine field of −17.4 T, counted as positive along the crystal's net spin moment.", "By Löwdin's projections, Sn's valence shell holds 1.37 s and 3.44 p electrons, of which the p orbital along the axis of Vzz holds 1.17 electrons, and the two across it 1.14 each on average. These counts move charge from anions to cations, so they compare only between sites with like neighbours, and to about 0.03 electron. In our tests an imbalance of under 0.2 electron followed the gradient poorly. In a few test crystals an s electron was worth about +3.6 mm/s of shift, and a p electron −0.4."]}, "run_times": {"this_property": ["r²SCAN single point with electric field gradients, 2 runs (8 atoms, spin-polarised): 2.0 min (1,344 k-points) and 5.8 min (2,592 k-points) on 16 vCPUs (Intel Xeon).", "r²SCAN single point (8 atoms, 576 k-points, spin-polarised): 75 s on 16 vCPUs (Intel Xeon).", "Together these used 2.4 vCPU-hours."]}}